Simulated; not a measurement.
{"formula": "RbPO3", "space_group": "Pnma", "property": "spin–orbit splittings at the band edges", "method": {"name": "r²SCAN with spin–orbit coupling", "program": "dft", "known_error": "In our tests on 11 semiconductors with no atom heavier than tellurium, r²SCAN's split-off energies were typically 5% under the measured ones (in Carrier and Wei, arXiv:cond-mat/0403409), while its gaps are usually too narrow, and its spin splittings have had only one test against measurement (Sakano et al., arXiv:1205.3005)."}, "notes": ["The bands, and so the gap, were made self-consistent with spin–orbit coupling, with no atom moved.", "The crystal has an inversion, which with time reversal keeps every level twofold, so no band's spins are split.", "Coordinates of k are in the reciprocal axes of the conventional cell.", "The remaining notes are on the crystal's structure and ground state.", "A real form can lie above another if it is made at high pressure or temperature. DFT can also misrank two forms, as r²SCAN puts rutile above anatase, and hcp Co above bcc.", "The gap in r²SCAN is typically 20 to 30% too narrow, by our tests."], "structure": {"cell": {"a": 4.524, "b": 6.114, "c": 12.796}, "sites": [["Rb", "4c", 0.2228, 0.25, 0.0948], ["P", "4c", 0.3286, 0.25, 0.8248], ["O", "4c", 0.1718, 0.25, 0.7115], ["O", "8d", 0.229, 0.54, 0.3798]], "relaxed_in": "r²SCAN", "starting_structure": "a calculated one from the Materials Project"}, "values": {"r²SCAN_gap_without_the_coupling_eV": 5.61, "r²SCAN_gap_with_the_coupling_eV": 5.61, "valence_top_at": "near k = (0.25, 0, 0)", "conduction_bottom_at": "Γ", "valence_spin_splitting_meV": 0, "valence_spin_splitting_coefficient_α_eV_Å": 0, "conduction_spin_splitting_meV": 0, "conduction_spin_splitting_coefficient_α_eV_Å": 0}, "ground_state": {"method": "r²SCAN", "program": "dft", "energy_above_hull_meV_per_atom": 12, "magnetic_order": "none"}, "notes_on_the_results": {"notes": ["Without the coupling, neither edge is a threefold level that lies clear of the other bands, so no split-off energy is given.", "The remaining notes are on the crystal's structure and ground state.", "The crystal lies 12 meV per atom above another structure of this formula, a measured one (COD 2310557) in space group P2_1/c."]}, "run_times": {"this_property": ["r²SCAN+SOC single point with band energies (20 atoms, 24 k-points, with a search for the band edges over many further k-points): 13 s on 16 vCPUs (AMD EPYC)."]}}